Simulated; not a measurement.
{"formula": "Sb2O5", "space_group": "Pbam", "property": "band gap", "method": {"name": "HSE06, without phonons or spin–orbit coupling, but for the values that name the coupling", "program": "dft", "known_error": "In our tests on 31 oxides and halides of Zn, Cd, Ga, In, Ge, Sn or Sb, HSE06's gap was nearly always narrower than the measured one, by 0.55 eV on average."}, "notes": ["The change that spin–orbit coupling makes to the gap is from HSE06 made self-consistent with it.", "Coordinates of k are in the reciprocal axes of the conventional cell."], "caution": "The crystal's structure or ground state is in some doubt; see the notes after the results.", "values": {"band_gap_eV": 1.15, "gap_type": "indirect", "valence_top_at": "zone-boundary point k = (0, 0, 0.5)", "conduction_bottom_at": "Γ", "least_direct_gap_eV": 1.89, "least_direct_gap_at": "Γ", "band_gap_with_spin_orbit_eV": 1.15, "least_direct_gap_with_spin_orbit_eV": 1.9}, "measured": ["Measured on Sb2O5 (phase not stated): band gap 3.0 eV (anodic passive film on the metal)."], "structure": {"cell": {"a": 6.24, "b": 7.29, "c": 3.745}, "sites": [["Sb", "4g", 0.226, 0.3838, 0], ["O", "2a", 0, 0, 0], ["O", "4g", 0.107, 0.6432, 0], ["O", "4h", 0.1951, 0.3459, 0.5]], "relaxed_in": "r²SCAN", "starting_structure": "a calculated one from the Alexandria database"}, "ground_state": {"method": "r²SCAN", "program": "dft", "energy_above_hull_meV_per_atom": 65, "band_gap_eV": 0.14, "band_gap_with_spin_orbit_eV": 0.15, "magnetic_order": "none"}, "notes_on_the_results": {"notes": ["The remaining notes are on the crystal's structure and ground state.", "The crystal lies 65 meV per atom above another structure of this formula, a measured one (COD 9011205) in space group C2/c."]}, "run_times": {"this_property": ["HSE06 single point with band energies, 2 runs (14 atoms): 10 s (45 k-points, bands at 1 k-point) and 25 s (108 k-points, bands at 3 k-points) on 16 vCPUs (Intel Xeon).", "HSE06+SOC single point with band energies (14 atoms, 45 k-points, bands at 1 k-point): 68 s on 16 vCPUs (Intel Xeon).", "Together these used 27 vCPU-minutes."]}}